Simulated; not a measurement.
{"title": "Infrared bands before and after a step. AsH₃(g) → AsH₂* + H*, at the two atoms of one dimer (bare Si and bare C) on Si(001)-2×1", "sort": "dissociative adsorption", "process": "epitaxy on Si from the vapour, or its doping, pretreatment or contamination", "equation": "AsH₃(g) → AsH₂* + H*", "surface": "Si(001)-2×1: rows of dimers, eight to a cell. It is clean. The site is the two atoms of one dimer (Si and C), which are bare. In the equation, * marks a group on the surface.", "molecules": ["arsine"], "series": [{"series": "dissociative adsorption, as the site's atoms change (reaction: AsH₃(g) → AsH₂* + H*; crystal: Si; face: (001)-2×1; cover of the other sites: none; site: the two atoms of one dimer)", "what_changes": "the site's atoms", "here": "at the two atoms of one dimer (bare Si and bare C)"}, {"series": "dissociative adsorption, as the reaction changes (crystal: Si; face: (001)-2×1; cover of the other sites: none; at the two atoms of one dimer (bare Si and bare C))", "what_changes": "the reaction", "here": "AsH₃(g) → AsH₂* + H*"}], "method": {"structures": "The slab has 7 atomic layers, and was built at the bulk's r²SCAN+rVV10 lattice constants. Its lowest two layers are held, as is the underside's ending of H. The top's reconstruction and cover were chosen, and weren't tested against others. A learned potential (or in a few steps a rule) proposed the step's product, and r²SCAN+rVV10 in our DFT code relaxed it and the surface before the step. Lower forms may exist. The periodic cell is 15.37 by 15.37 Å at 90°, with about 10 Å of vacuum along z. For this record each method relaxed all but the 64 held atoms again, in that same cell, by our quasi-Newton optimiser on VASP's forces, to 0.015 eV/Å unless a doubt says otherwise.", "dft": "Plane-wave PAW DFT in VASP 6.6.1, with a cutoff of 520 eV, the single k-point (0.25, 0.25), Gaussian smearing of 0.02 eV, a dipole correction, and no spin unless a note says so. A value is r²SCAN+rVV10's unless it names another method.", "vibrations": "Each method's force constants are from central differences of its forces, at ±0.03 Å, or ±0.015 Å for an H on C, N, O, F or another H. Only the atoms whose positions are listed move: the added and the reacting groups, some other groups whose bond to H the step stretches, shortens or turns, and some of the atoms that hold them. The others are held in place, and atoms that a translation of the slab relates share their constants.", "bands": "A band gathers nearby modes with one assignment, and gives their summed intensity and their mean wavenumber, weighted by the intensities of r²SCAN+rVV10's modes. Another method's modes, and those with every moving H replaced by D, are matched by overlap, and left out where that is poor. Modes under 300 cm⁻¹ aren't given, nor the slab's own, nor most that are dark because like groups move out of phase. A band's coupling is the kinetic energy that the held neighbours would have as free masses, as a share of its own. It's stated from 4%, where the band is less sure, and the band is left out from 8%, or from 30% for a ligand's own motion. Some that are given still lie among the slab's own phonons, and would mix with them.", "assignments": "Our code makes the assignments, by each bond's share of the potential energy and the bends' kinetic energies. Shares are rough for bends, and for bonds in a ring or a bridge, so a name with a share under half is unsure too. “On” lists a group's bonded neighbours, and a dash says nothing of a bond's order. Symmetric and antisymmetric compare a bridge's bonds to like atoms, and otherwise the like bonds of the atom that is named first. A skeletal bend changes the directions of the named atom's bonds to heavy atoms. Its share is scaled down above 1100 cm⁻¹, where such motion is mostly recoil. A force constant is the Cartesian one between the bond's two atoms, along the bond, and not a valence one.", "intensities": "An intensity is the usual double-harmonic one, per mole of cells, for only the named directions of the field. The normal one is from the slope of the whole cell's dipole, so it includes the slab's screening, and is that for a field in the vacuum. That slope is found from the forces in fields of ±0.1 V/Å. The in-plane one sums both directions, from PBEsol's Born charges by perturbation theory, with no dipole correction. These are rough on so few k-points, and what their sum misses zero by is taken off the slab's own heavy atoms. ", "anharmonicity": "“With anharmonicity” is an estimate for stretches of H, which takes each bond as a Morse oscillator whose exponent is from DFT's forces at ±0.06 Å, with one exponent for all of a carbon's H. It's rough for hydrogen-bonded groups."}, "known_errors": ["Against 31 measured bands of groups on semiconductors, r²SCAN+rVV10's wavenumbers (with anharmonicity for stretches of H, and otherwise harmonic) are a median 0.6% off, or 12 cm⁻¹, with 12 too high. 30 are within 6%, and the worst is 7% off. Of 23 differences of 20 cm⁻¹ or more between like bands, 23 have the right sign, and their median error is 30%. That passed our marks, which were a median of 2.5%, nine in ten within 6%, four signs in five, and differences to 50%.", "Intensities weren't checked on surfaces. In 21 measured bands of 8 small gases, r²SCAN+rVV10's are a median 18% off, and lie between 0.7 and 1.6 times the measured ones, which are themselves unsure by 10 to 20%.", "On 10 structures, letting one more shell of atoms move moved the bands above 1200 cm⁻¹ by a median of under 0.1% (at most 0.9%), and moved or split the lower ones by a median 0.7% (at most 7.4%). The former's intensities of over 10 km/mol changed by a median of under 1% (at most 87%).", "On 10 structures, a cutoff of 800 eV with finer grids (or on a metal a finer k-mesh and semicore shells) moved the bands above 1200 cm⁻¹ by a median 0.4% (at most 0.9%), and moved or split the lower ones by a median 0.2% (at most 2.1%). The former's intensities of over 10 km/mol changed by a median 3% (at most 25%).", "Wavenumbers are unscaled, and are for this one structure at rest, with its periodic images moving in phase. Overtones, Fermi resonances, line widths, temperature, other conformers and sites, and coupling to groups that are held are all left out."], "after_the_step": {"moving_atoms": "SiAsCH₃", "modes_given": "8 of 18", "bands": [{"assignment": "C–H stretch of CH on three Si", "at": "C12", "modes": 1, "harmonic_per_cm": {"r²SCAN+rVV10": 3005, "rev-vdW-DF2": 2923, "PBEsol": 2953}, "with_anharmonicity_per_cm": 2871, "harmonic_with_D_per_cm": 2206, "normal_intensity_km_per_mol": {"r²SCAN+rVV10": 0.0, "rev-vdW-DF2": 0.0, "PBEsol": 0.2}, "in_plane_intensity_km_per_mol": {"PBEsol": 9.5}, "bond_Å": {"r²SCAN+rVV10": 1.1, "rev-vdW-DF2": 1.108, "PBEsol": 1.109}, "force_constant_eV_per_Å2": 29.7}, {"assignment": "As–H stretch of AsH₂ on Si", "at": "As145", "modes": 1, "harmonic_per_cm": {"r²SCAN+rVV10": 2167, "rev-vdW-DF2": 2074, "PBEsol": 2108}, "with_anharmonicity_per_cm": 2090, "harmonic_with_D_per_cm": 1543, "normal_intensity_km_per_mol": {"r²SCAN+rVV10": 0.6, "rev-vdW-DF2": 0.8, "PBEsol": 0.4}, "in_plane_intensity_km_per_mol": {"PBEsol": 27}, "bond_Å": {"r²SCAN+rVV10": 1.522, "rev-vdW-DF2": 1.538, "PBEsol": 1.532}, "force_constant_eV_per_Å2": 16.7}, {"assignment": "As–H stretch of AsH₂ on Si", "at": "As145", "modes": 1, "harmonic_per_cm": {"r²SCAN+rVV10": 2132, "rev-vdW-DF2": 2040, "PBEsol": 2038}, "with_anharmonicity_per_cm": 2051, "harmonic_with_D_per_cm": 1517, "normal_intensity_km_per_mol": {"r²SCAN+rVV10": 3.4, "rev-vdW-DF2": 2.9, "PBEsol": 2.9}, "in_plane_intensity_km_per_mol": {"PBEsol": 42}, "bond_Å": {"r²SCAN+rVV10": 1.526, "rev-vdW-DF2": 1.541, "PBEsol": 1.54}, "force_constant_eV_per_Å2": 16.2}, {"assignment": "bend of CH on three Si", "at": "C12", "share_percent": 68, "mixed_with": "scissor of AsH₂ on Si (31%)", "modes": 3, "harmonic_per_cm": {"r²SCAN+rVV10": 959, "rev-vdW-DF2": 930, "PBEsol": 911}, "range_per_cm": [953, 972], "harmonic_with_D_per_cm": 718, "normal_intensity_km_per_mol": {"r²SCAN+rVV10": 2.7, "rev-vdW-DF2": 2.0, "PBEsol": 1.8}, "in_plane_intensity_km_per_mol": {"PBEsol": 84}}, {"assignment": "rock of AsH₂ on Si", "at": "As145", "share_percent": 70, "modes": 1, "harmonic_per_cm": {"r²SCAN+rVV10": 629, "rev-vdW-DF2": 610, "PBEsol": 607}, "normal_intensity_km_per_mol": {"r²SCAN+rVV10": 0.1, "rev-vdW-DF2": 0.1, "PBEsol": 0.0}, "in_plane_intensity_km_per_mol": {"PBEsol": 480}}, {"assignment": "wag of AsH₂ on Si", "at": "As145", "share_percent": 44, "mixed_with": "antisymmetric Si–C stretch of CH on three Si (33%); skeletal bend at CH on three Si (15%)", "coupling_percent": 4, "modes": 1, "harmonic_per_cm": {"r²SCAN+rVV10": 580, "rev-vdW-DF2": 568, "PBEsol": 557}, "normal_intensity_km_per_mol": {"r²SCAN+rVV10": 0.2, "rev-vdW-DF2": 1.6, "PBEsol": 1.0}, "in_plane_intensity_km_per_mol": {"PBEsol": 10}}], "strongest_left_out_for_their_coupling": ["antisymmetric Si–C stretch of CH on three Si", "symmetric Si–C stretch of CH on three Si"], "agreement": "rev-vdW-DF2's wavenumbers lie a mean 3.2% below r²SCAN+rVV10's, and it agrees on the order of 2 of 2 pairs of bands 20 to 200 cm⁻¹ apart. PBEsol's wavenumbers lie a mean 3.6% below r²SCAN+rVV10's, and it agrees on the order of 2 of 2 pairs of bands 20 to 200 cm⁻¹ apart.", "positions_Å": "Si11 8.78 7.69 13.58; C12 10.75 7.69 13.34; As145 8.46 7.82 15.94; H146 11.17 7.69 14.36; H147 6.95 7.74 15.75; H148 8.58 6.31 16.09"}, "difference_spectrum": {"about": "r²SCAN+rVV10's harmonic spectrum of the moving groups alone, after the step less before, for a field along the normal, with Gaussian lines 20 cm⁻¹ wide at half height. These are its largest peaks above 1040 cm⁻¹ that come from the bands given, each as the km/mol of one line of the same height. A band that only shifts makes a loss beside a gain, though one of the two can be too low or too weak to be listed. Gases aren't included. Nor are any groups that were held, whose intensities can change by as much or more, as an adsorbate screens or turns them.", "peaks": [{"per_cm": 2132, "gain": 3.4, "mostly": "As–H stretch of AsH₂ on Si"}]}, "notes": ["No bands were calculated before the step, where the reacting site has only bare atoms."], "run_times": ["r²SCAN+rVV10 relaxation in VASP, after a rough warm-up in PBEsol (148 atoms): 791 s on 32 vCPUs (Intel Xeon).", "r²SCAN+rVV10 force constants and dipole derivatives by finite differences in VASP, after a rough warm-up in PBEsol, 2 runs (148 atoms): 3,895 to 9,732 s each on 32 vCPUs (Intel Xeon).", "r²SCAN+rVV10 forces in two fields along the normal in VASP, after a rough warm-up in PBEsol (148 atoms): 1,785 s on 32 vCPUs (AMD EPYC).", "rev-vdW-DF2 relaxation in VASP, after a rough warm-up in PBEsol (148 atoms): 2,017 s on 16 vCPUs (AMD EPYC).", "rev-vdW-DF2 force constants and dipole derivatives by finite differences in VASP, after a rough warm-up in PBEsol (148 atoms): 9,802 s on 16 vCPUs (AMD EPYC).", "rev-vdW-DF2 forces in two fields along the normal in VASP, after a rough warm-up in PBEsol (148 atoms): 1,126 s on 16 vCPUs (AMD EPYC).", "PBEsol relaxation in VASP, after a rough warm-up in PBEsol (148 atoms): 1,142 s on 16 vCPUs (AMD EPYC).", "PBEsol force constants and dipole derivatives by finite differences in VASP, after a rough warm-up in PBEsol (148 atoms): 6,241 s on 16 vCPUs (AMD EPYC).", "PBEsol Born charges by perturbation theory in VASP, after a rough warm-up in PBEsol (148 atoms): 4,377 s on 16 vCPUs (Intel Xeon).", "PBEsol forces in two fields along the normal in VASP, after a rough warm-up in PBEsol (148 atoms): 786 s on 16 vCPUs (AMD EPYC)."]}